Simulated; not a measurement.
{"formula": "PdGe", "space_group": "P6_3/mmc", "property": "orbital make-up of the electronic states", "method": {"name": "r²SCAN, with Löwdin's projections of the states", "program": "our DFT code", "known_error": "In our tests on 61 crystals, our DFT code and VASP agreed within 0.05 eV on a centre and 1 point on a share nine times in ten, but another choice of orbitals often changes a share by 10 to 60% of itself, and typically moves a centre by 0.1 eV, or by 0.3 for an early metal's d and 0.7 for a metal's p."}, "notes": ["Our DFT code projects the states on free atoms' orbitals, made orthogonal by Löwdin's method, and our own script averages over energy, so counts and shares are approximate.", "A shell's centre is the mean energy of the middle 80% of its filled states, over all its element's atoms, and its marks are the means around their 10% and 90% points. Its count includes its share of the bonds, so a formally empty shell has one too.", "Energies are from the Fermi level, and states are counted down to −12 eV, or −17 for Ge 4s and Ge 4p. A shell may have gaps between its marks, so its centre is a mean and needn't be a level. Weight in a distant band can pull a mark far out, and the centre too.", "Densities of states are of both spins, and are converged to about 5%, except beside narrow peaks and in dips. Those at the Fermi level are averaged over about 0.1 eV, so beside a steep edge they take in its tail.", "The rest of the states lies in shells that aren't named, such as most elements' outer s, or in no orbital, as between the atoms. Most metals' empty p shells aren't projected on, so their neighbours' counts and shares take in part of that weight."], "values": {"filled_shells": {"Pd 4d": {"electrons_per_atom": 9.2, "centre_eV": -3.75, "lower_mark_eV": -5.6, "upper_mark_eV": -2.1}, "Ge 4s": {"electrons_per_atom": 1.5, "centre_eV": -8.78, "lower_mark_eV": -10.5, "upper_mark_eV": -2.6}, "Ge 4p": {"electrons_per_atom": 2.6, "centre_eV": -3.48, "lower_mark_eV": -6.3, "upper_mark_eV": -0.5}}, "states_at_the_fermi_level_per_eV_per_atom": 0.39, "mean_states_per_eV_per_atom_in_ranges_from_the_fermi_level": {"−1.5 to 0 eV": 0.44, "−0.3 to 0 eV": 0.57, "0 to 0.3 eV": 0.35, "0 to 1.5 eV": 0.32}, "shares_at_the_fermi_level_percent": {"Ge 4p": 56, "Pd 4d": 29, "Ge 4s": 10, "the rest": 5}, "states_at_the_fermi_level_per_eV_per_atom_of_its_element": {"Pd 4d": 0.23, "Ge 4s": 0.078, "Ge 4p": 0.44}}, "structure": {"cell": {"a": 3.691, "c": 5.71}, "sites": [["Pd", "2a", 0, 0, 0], ["Ge", "2c", "1/3", "2/3", 0.25]], "relaxed_in": "r²SCAN", "starting_structure": "a calculated one from the Open Quantum Materials Database"}, "ground_state": {"method": "r²SCAN", "program": "our DFT code", "energy_above_hull_meV_per_atom": 98, "magnetic_order": "none"}, "notes_on_the_results": {"notes": ["Within 1.5 eV of the Fermi level the density of states, per eV and atom and averaged over about 0.1 eV, is highest (0.71) at −0.25 eV. It stays above half of that from −0.93 to +0.13 eV. Within 1.5 eV of the Fermi level it is lowest (0.28) at +0.85 eV.", "The remaining notes are on the crystal's structure and ground state.", "The crystal lies 98 meV per atom above another structure of this formula, a measured one (COD 1541126) in space group Pnma."]}, "run_times": {"this_property": ["Our DFT code, r²SCAN single point with density of states (4 atoms, 726 k-points, 5,292-point k-mesh for the density of states): 20 s on 4 vCPUs (AMD EPYC)."]}}